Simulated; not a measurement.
{"formula": "LaInO3", "space_group": "Imma", "property": "Seebeck coefficient against doping and temperature", "of": {"carriers": "electrons"}, "method": {"name": "Boltzmann equation at a constant relaxation time, on r²SCAN's bands with spin–orbit coupling", "program": "The DFT code and BoltzTraP2 26.3.1", "known_error": "In our only tests with gaps over 1 eV in r²SCAN, on three oxides and TiCoSb, whose gaps reach 2.2 eV, it fell short of all 14 measured coefficients, typically by a third."}, "notes": ["BoltzTraP2 interpolated the bands from 304 k-points that symmetry leaves distinct, and misses further points near the edges by about 1 meV.", "Each mass is that of one parabolic band with as many electrons and the same conductivity or Seebeck coefficient.", "The values without an axis are for grains of all orientations side by side.", "While one sign of carrier conducts, the coefficient depends on how the relaxation time changes with energy, and not on its length. The second set of values has scattering in proportion to the density of states, which in doped crystals missed measurements by more, nearly always falling short, and sometimes had the wrong sign.", "The highest power factor is sought among the dopings of 10¹⁷ to 10²¹ per cm³ that give the coefficient the carriers' own sign, and leave the Fermi level within 0.5 eV of the gap.", "Doping only moves the Fermi level in the static crystal's bands, which is crude at 10²¹ per cm³. Phonon drag and polarons are left out, and whether the crystal can be so doped or so heated isn't calculated.", "The remaining notes are on the crystal's structure and ground state.", "The gap in r²SCAN is typically 20 to 30% too narrow, by our tests."], "caution": "Some of these results are doubtful; see the notes after them.", "structure": {"cell": {"a": 5.817, "b": 8.357, "c": 5.814}, "sites": [["La", "4e", 0, 0.25, 0.4788], ["In", "4a", 0, 0, 0], ["O", "4e", 0, 0.25, 0.8807], ["O", "8g", 0.25, 0.0697, 0.25]], "relaxed_in": "r²SCAN", "starting_structure": "a calculated one from the Alexandria database"}, "values": {"net_doping_per_cm3": [1e+18, 1e+19, 1e+20, 1e+21], "seebeck_coefficient_microvolt_per_K": {"300 K": [-394, -204, -64, null], "600 K": [-484, -289, -118, null], "900 K": [-538, -342, -159, null]}, "seebeck_coefficient_with_scattering_by_density_of_states_microvolt_per_K": {"300 K": [-344, -161, -40, null], "600 K": [-435, -242, -81, null], "900 K": [-487, -291, -115, null]}, "seebeck_coefficient_by_axis_microvolt_per_K": {"a": {"300 K": [-394, -204, -64, null], "600 K": [-484, -289, -117, null], "900 K": [-538, -341, -158, null]}, "b": {"300 K": [-394, -204, -64, null], "600 K": [-484, -289, -118, null], "900 K": [-539, -342, -160, null]}, "c": {"300 K": [-394, -204, -65, null], "600 K": [-485, -290, -118, null], "900 K": [-539, -342, -160, null]}}, "conductivity_over_relaxation_time_1e18_per_ohm_m_s": {"300 K": [0.061, 0.61, 5.8, null], "600 K": [0.059, 0.59, 5.6, null], "900 K": [0.057, 0.57, 5.5, null]}, "conductivity_over_relaxation_time_by_axis_1e18_per_ohm_m_s": {"a": {"300 K": [0.075, 0.75, 7.1, null], "600 K": [0.073, 0.72, 6.9, null], "900 K": [0.07, 0.7, 6.7, null]}, "b": {"300 K": [0.063, 0.62, 5.9, null], "600 K": [0.061, 0.6, 5.8, null], "900 K": [0.059, 0.59, 5.7, null]}, "c": {"300 K": [0.045, 0.45, 4.3, null], "600 K": [0.044, 0.44, 4.2, null], "900 K": [0.043, 0.42, 4.1, null]}}, "fermi_level_above_the_conduction_band_bottom_eV": {"300 K": [-0.05, 0.02, 0.16, null], "600 K": [-0.16, -0.04, 0.15, null], "900 K": [-0.29, -0.11, 0.12, null]}, "conductivity_mass_in_electron_masses": {"300 K": [0.46, 0.46, 0.49, null], "600 K": [0.48, 0.48, 0.5, null], "900 K": [0.49, 0.5, 0.51, null]}, "seebeck_mass_in_electron_masses": {"300 K": [0.46, 0.46, 0.47, null], "600 K": [0.47, 0.47, 0.47, null], "900 K": [0.47, 0.47, 0.48, null]}, "highest_power_factor_over_relaxation_time_1e10_W_per_m_K2_s": {"300 K": 2.9, "600 K": 7.9, "900 K": 14}, "doping_at_that_power_factor_per_cm3": {"300 K": 3e+19, "600 K": 8e+19, "900 K": 1e+20}, "seebeck_coefficient_at_that_power_factor_microvolt_per_K": {"300 K": -130, "600 K": -135, "900 K": -136}, "gap_of_these_bands_eV": 3.38}, "ground_state": {"method": "r²SCAN", "program": "dft", "energy_above_hull_meV_per_atom": 31, "magnetic_order": "none"}, "notes_on_the_results": {"notes": ["The bands have a gap of 3.38 eV, against a gap of 3.38 eV without spin–orbit coupling. r²SCAN puts empty f bands too low and filled ones too high, so these results would be unreliable if the narrow f bands of La lay near a band edge, which this calculation doesn't tell.", "Within 0.3 eV of their bottom, the conduction bands have minima at Γ (one valley).", "A null Seebeck coefficient at one doping is where the Fermi level would lie over 0.5 eV beyond the gap, which wasn't calculated.", "The remaining notes are on the crystal's structure and ground state.", "The crystal lies 31 meV per atom above another structure of this formula, a measured one (COD 2013696) in space group Pnma."]}, "run_times": {"this_property": ["r²SCAN+SOC single point with band energies, 3 runs (10 atoms, 72 k-points): from 18 s (bands at 135 k-points) to 23 s (bands at 143 k-points) on 16 vCPUs (Intel Xeon), summing to 63 s.", "BoltzTraP2, band interpolation and Boltzmann transport (10 atoms, 8 bands, 304 irreducible k-points): 7 s on 4 vCPUs (AMD EPYC).", "BoltzTraP2, band interpolation and search for valleys (10 atoms, 8 bands, 304 irreducible k-points): 4 s on 4 vCPUs (AMD EPYC).", "Together these used 18 vCPU-minutes."]}}